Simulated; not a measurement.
{"formula": "HfNb2Au", "space_group": "P4mm", "property": "plasma frequency and Fermi velocity", "method": {"name": "r²SCAN", "program": "The DFT code and BoltzTraP2 26.3.1", "known_error": "In our tests on 28 metals, its plasma frequencies missed the measured ones by 13% in the median and were mostly too high, most of all in the magnets Fe and FeSn, at 1.7 and 2.6 times the measured."}, "notes": ["BoltzTraP2 interpolated the bands from 605 irreducible k-points. The sums over the Fermi surface are at 300 K, without spin–orbit coupling. The plasma frequency is Drude's, unscreened. All electrons are taken to have one mean free path λ, which isn't calculated. Correlations that make electrons heavier are left out."], "values": {"plasma_frequency_eV": 4.59, "rms_fermi_velocity_1e5_m_per_s": 4.3, "resistivity_times_mean_free_path_1e-16_ohm_m2": 10.6, "lowest_plasma_frequency_eV": 4.29, "highest_plasma_frequency_eV": 4.73, "resistivity_times_mean_free_path_along_best_axis_1e-16_ohm_m2": 10.0, "resistivity_times_mean_free_path_along_worst_axis_1e-16_ohm_m2": 12.1}, "structure": {"cell": {"a": 3.417, "c": 6.39}, "sites": [["Hf", "1a", 0, 0, 0], ["Nb", "1a", 0, 0, 0.4828], ["Nb", "1b", 0.5, 0.5, 0.2621], ["Au", "1b", 0.5, 0.5, 0.7485]], "relaxed_in": "r²SCAN", "starting_structure": "a calculated one from the Alexandria database"}, "ground_state": {"method": "r²SCAN", "program": "dft", "energy_above_hull_meV_per_atom": 95, "magnetic_order": "none"}, "notes_on_the_results": {"notes": ["The plasma frequency is 4.73 eV in the ab plane and 4.29 along c, with a root mean square of 4.59. On their own k-mesh, these sums have 0.81 states per eV and atom at the Fermi level.", "The resistivity times λ is 10.0 × 10⁻¹⁶ Ω m² in the ab plane and 12.1 along c, with a harmonic mean of 10.6."]}, "run_times": {"this_property": ["r²SCAN single point with band energies, 5 runs (4 atoms, 576 k-points): from 17 s (bands at 105 k-points) to 49 s (bands at 320 k-points) on 4 vCPUs (Intel Xeon), summing to 2.9 min.", "BoltzTraP2, band interpolation and Boltzmann transport, 3 runs (4 atoms, 5 bands): from 6 s (105 irreducible k-points) to 8 s (605 irreducible k-points) on 4 vCPUs (Intel Xeon), summing to 21 s.", "Together these used 13 vCPU-minutes."]}}